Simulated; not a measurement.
{"defect": "Se in place of Si", "passivant": "H", "place": "3.7 Å into the Si from interface 1, Si(001) under SiO₂", "stack": "SiO₂ on Si(001)", "series": ["H beside an impurity on one Si site of Si (at Si102) in a stack of SiO₂ on Si(001), by the impurity"], "model": "The clean cell has 258 atoms and is 12.2 × 12.2 Å in the plane. It repeats 18 Å of Si and 12 Å of amorphous SiO₂, with no vacuum. In the plane the Si has r²SCAN's lattice constant (a = 5.444 Å). The film is one small, fully bonded network of about 2.3 g/cm³, which stands in for the glass. The channel's atoms with one, two and three bonds to O number 2, 6 and 2 at interface 1, and 4, 5 and 2 at interface 2. The cell is one of 48 networks that were annealed by switching bonds under a model of springs, with six H atoms on chosen sorts of site. The learned potential PET-MAD relaxed the lowest, and r²SCAN chose among eight for a low energy, a clean gap, a small field in the channel and a usual density. The cell was aged until 47 anneals and pushes with PET-MAD proposed nothing that r²SCAN put 0.01 eV lower. r²SCAN then relaxed its atoms and its period. A real interface has many local structures, and this is only one.", "method": "Plane-wave PAW DFT in our DFT code, with waves that fade out about a cutoff of 510 eV and end at 561, the one k-point (¼, ¼, ¼) and 0.01 eV of Gaussian smearing. The meta-GGA r²SCAN and the screened hybrid HSE06 each relaxed all the atoms, at a fixed lattice. The learned potential PET-MAD, which knows no charge, relaxed 46 starts of the bare defect and 80 with the passivant, and proposed their forms. Rough neutral single points, and then the relaxed states' orbitals, suggested which charges could be stable with the Fermi level between about -0.3 and 1.4 eV on HSE06's scale below. No charge past ±4 was tried, nor past ±2 in a cell that differs from the clean one only by an O atom or an added H. r²SCAN relaxed the likeliest forms, and any that were built by rule, with the charge +2, +1 or 0 when bare and +3, +2, +1, 0 or −1 with the passivant. In each charge that the bare defect or the passivated one held, it also relaxed any new form among the lowest two that another learned potential found from those forms and 32 or more distortions. For the bare and the passivated defect that search had two rounds, whose starts and forms are counted together, repeats included. The second had more and other distortions, and handed up to twice as many forms to r²SCAN. HSE06 relaxed the lowest of them, and further starts. Each charge's lowest state was then solved again with a free spin and a search for lower electronic states. A charge counts only if it stays at the defect, and its periodic images are removed by this study's own solution of Komsa and Pasquarello's model for layered dielectrics. The single points are only of the charges that HSE06 holds. So small a cell can't show a shallow level. A layer's band edges are calculated apart, in the same functional on a k-mesh, and lined up by the potential at its inner atoms. They are the bulk material's, and lack a thin layer's confinement, though a monolayer's are those of the lone sheet. A crystal's have r²SCAN's shift from spin–orbit coupling, which nothing else has, and a glass's lie in the tails of its bands. No energy has vibrations or temperature.", "known_errors": "Against 10 measured activation energies of H₂'s reaction with dangling bonds and of the H's loss, with zero-point terms, HSE06 was 0.35 eV off on average (16% of their size). That missed our marks, but beat predicting no change between like cases. The others' mean misses were: HISS 0.36 eV (17%), r²SCAN 0.39 eV (18%). At the Si and Ge of a channel, its barriers counted from H₂ in the gas were on average 0.33 eV too low (21%), and its energies to free an H atom 0.48 eV too high (18%). Some of the measured barriers count from H₂ dissolved in the oxide, which could move that first error by 0.1 eV (6%) either way. Those are all in Si, SiGe, SiC or SiO₂, and no other material's, passivant's or step's energy was checked. r²SCAN's anharmonic X–H stretches were on average 2.6% from 12 measured ones, some of them on free surfaces. That failed our check, as it did no better between like cases than predicting no change. Against 10 measured levels of dangling bonds at Si and SiC under SiO₂, HSE06 was 0.58 eV off on average (28% of the gap). That failed our check, as it did no better between like cases than predicting no change. On Si its +1/0 levels were on average 0.31 eV too low (28%), and its 0/−1 levels 0.13 eV too high (12%). On SiC those of a C adatom over a second-layer C, which may not be the measured centre, were 2.01 eV too high (62%). Against 46 measured levels of main-group defects in bulk crystals, placed in the middle of such stacks' channels, HSE06 gave a value for 43, and was 0.13 eV off on average (7% of the gap). That missed our marks, but beat predicting no change between like cases. Against 24 measured levels of transition metals placed likewise, HSE06 was 0.18 eV off on average (13% of the gap). That passed our check. Against 9 measured levels in insulators, which are less surely assigned, HSE06 gave a value for 7, and was 0.54 eV off on average (8% of the insulator's calculated gap), mostly too low. That missed our marks, but beat predicting no change between like cases. Against 36 measured valence offsets at insulators, HSE06 was 0.73 eV off on average (36% of their size), mostly too low. That missed our marks, but beat predicting no change between like cases. HSE06's isotropic hyperfine couplings were a median of 22% from 9 measured ones. That missed our marks, but beat predicting no change between like cases. This stack's HSE06 barrier for holes from Si into amorphous SiO₂, as a mean over its interfaces, is 0.74 eV (17%) under the median of 4 laboratories' measurements. This stack's HSE06 barrier for electrons from the valence edge of Si into amorphous SiO₂, as a mean over its interfaces, is 0.49 eV (12%) under the median of 2 laboratories' measurements. A 4×4 k-mesh moved r²SCAN's formation energies of seven defects by up to 0.03 eV (about 1%) in a stack on Si that is 12 Å wide, and a Si vacancy's by 0.18 eV (about 5%) in one of 11 Å. The search for forms had one round unless the method says two, and it can miss a lower one, above all in a glass. After one round, a harder search put some charge over 0.1 eV lower in r²SCAN in 18 of 70 random defects, by 0.55 eV on average (19% of those formation energies) and up to 1.3. After two, a third round did so in 8 of 50 others, by 0.47 eV on average (23% of those formation energies) and up to 1.0. A state with fewer than two unpaired electrons had our DFT code's light search for lower electronic states, and its standard one lowered none of 180 such states. In 139 defects, VASP's r²SCAN levels on the same structures differed by 0.02 eV on average (0.8% of the first layer's HSE06 gap). In 73 cases drawn at random, a wider search from another seed found a passivated form over 0.1 eV lower in r²SCAN for 21, by up to 3.44 eV (74% of its binding energy). In 69 cases, VASP's r²SCAN binding energy on the same structures differed by 0.03 eV on average (0.5%).", "notes": ["The lone interstitial: In HSE06's charge +1 it brings the new bonds Si79–H259 and Si81–H259. In HSE06's charge −1 it brings the new bond Si79–H259.", "With the passivant: At a level outside the gap of Si, one of the two charges would in time give its carrier to those bands. It stays at the defect here, since this thin cell's gap is wider or its own atoms hold it.", "The interstitial H that some binding energies count from isn't at the named place in every charge. In HSE06 its charge −1 lies 8.9 Å into the Si."], "conventions": "Edges, levels and orbitals count from each functional's own valence edge of Si, where that layer comes nearest to the bare defect, though a lone interstitial inside that layer counts from the edge at its own place. A built-in field makes that edge vary with depth, which moves any energy that changes the charge. A binding energy is what it takes to remove the passivant, and a reaction energy is negative where passivation gives energy off. An energy at an edge or at mid-gap has the Fermi level there in Si, and each defect in its lowest held charge. Atoms keep their numbers in the clean stack, added ones follow those, and z runs across the layers. Each near atom is at its periodic image nearest the defect, so a bond may cross the cell's edge. An IAO charge is an atom's charge in our DFT code's intrinsic atomic orbitals.", "band_edges_eV": {"HSE06": {"Si": {"valence": 0.0, "conduction": 1.13}, "amorphous SiO₂": {"valence": -3.61, "conduction": 3.86}}, "HISS": {"Si": {"valence": 0.0, "conduction": 1.41}, "amorphous SiO₂": {"valence": -4.11, "conduction": 4.44}}, "TASK": {"Si": {"valence": 0.0, "conduction": 1.0}, "amorphous SiO₂": {"valence": -3.4, "conduction": 5.09}}, "r²SCAN": {"Si": {"valence": 0.0, "conduction": 0.76}, "amorphous SiO₂": {"valence": -3.02, "conduction": 3.34}}, "G₀W₀ from HSE06, in the bulk crystal, on HSE06's scale, with no like correction to the defect's levels": {"known_error": "G₀W₀'s edges aren't shown to be better than the hybrids'. It has no vertex terms or vibrations, its gap of Si is 1.41 eV, or 26% over the 1.12 measured at room temperature, and a start from r²SCAN made seven crystals' gaps 6 to 15% narrower.", "Si": {"valence": -0.55, "conduction": 0.86}}}, "binding_energy_eV": {"against a free H atom": {"with both in charge +1": {"HSE06": 2.67, "HISS": 2.73, "r²SCAN": 2.67}, "with both in charge 0": {"HSE06": 2.42, "HISS": 2.56, "r²SCAN": 2.45}, "at the valence edge": {"HSE06": 2.33, "HISS": 2.22, "r²SCAN": 2.64}, "at mid-gap": {"HSE06": 2.67, "HISS": 2.73, "r²SCAN": 2.67}, "at the conduction edge": {"HSE06": 2.48, "HISS": 2.62, "r²SCAN": 2.56}}, "against interstitial H, as found at one place 7.1 Å into the Si": {"at the valence edge, where HSE06 gives that the charge +1": {"HSE06": 0.92, "r²SCAN": 1.35}, "at mid-gap, where HSE06 gives that the charge +1": {"HSE06": 1.83, "r²SCAN": 1.76}, "at the conduction edge, where HSE06 gives that the charge −1": {"HSE06": 1.54, "r²SCAN": 1.67}}}, "reaction_energy_at_mid-gap_eV": {"exchanging atoms with H₂ molecules": {"HSE06": -0.4, "HISS": -0.46, "r²SCAN": -0.34}}, "effect on the gap of Si": {"bare, it has a deep level in the gap; with the passivant, it has the charge +1 across the gap, as a fixed charge or an ionised donor": ["HSE06", "HISS", "TASK", "r²SCAN"]}, "lowest_held_charges_as_the_Fermi_level_rises_through_that_gap": {"bare": {"HSE06": ["+2", "+1", "0"], "HISS": ["+2", "+1", "0"], "TASK": ["+2", "+1", "0"], "r²SCAN": ["+2", "+1", "0"]}, "passivated": {"HSE06": ["+1"], "HISS": ["+1"], "TASK": ["+1"], "r²SCAN": ["+1"]}}, "charge_transition_levels_eV": {"bare": {"+2/+1": {"HSE06": 0.34, "HISS": 0.5, "TASK": 0.07, "r²SCAN": 0.03}, "+1/0": {"HSE06": 0.94, "HISS": 1.3, "TASK": 0.81, "r²SCAN": 0.65}}, "passivated": {"+1/0": {"HSE06": 1.19, "HISS": 1.47, "TASK": 1.02, "r²SCAN": 0.87}, "0/−1": {"HSE06": 1.34, "HISS": 1.69, "TASK": 1.08, "r²SCAN": 1.07}}}, "agreement_of_the_functionals": {"spread_of_the_binding_energy_at_mid-gap": "0.06 eV, or 2% of HSE06's binding energy", "all_give_the_reaction_with_the_elements_one_sign": true}, "bare_at_mid-gap_in_HSE06": [{"charge": "+1", "net_spin_moment_mu_B": 1, "atoms": [{"atom": "Se259", "bonds_angstrom": {"Si111": 2.412, "Si91": 2.427, "Si94": 2.455}, "bond_angles_degrees": [107.0, 108.1, 109.1], "iao_charge": -0.01}, {"atom": "Si114", "bonds_angstrom": {"Si121": 2.302, "Si104": 2.304, "Si125": 2.342}, "bond_angles_degrees": [113.1, 117.3, 122.2], "iao_charge": -0.13, "iao_charge_in_the_clean_stack": -0.07}], "new_bonds_angstrom": {"Si91–Se259": 2.43, "Si94–Se259": 2.46, "Si111–Se259": 2.41}, "largest_move_of_a_host_atom_angstrom": {"within 5 Å": 0.58, "beyond": 0.49}, "hirshfeld_spins": {"Si114": 0.47, "Se259": 0.07}, "hyperfine_couplings_MHz": [{"atom": "Se259", "isotope": "Se-77", "isotropic": 1040.3, "principal_values": [1030.7, 1036.7, 1053.4]}, {"atom": "Si114", "isotope": "Si-29", "isotropic": -165.9, "principal_values": [-299.9, -99.3, -98.5]}, {"atom": "Si121", "isotope": "Si-29", "isotropic": 19.1, "principal_values": [15.9, 18.7, 22.6]}, {"atom": "Si125", "isotope": "Si-29", "isotropic": 17.1, "principal_values": [15.2, 16.6, 19.6]}], "localised_orbitals": [{"eV": -0.06, "spin": "up", "filling": 1.0, "share_on_the_near_atoms": 0.69, "largest_shares": {"Si114": 0.4, "Se259": 0.09}}], "included_correction_for_periodic_images_eV": 0.05}], "passivated_in_HSE06": [{"charge": "+1", "net_spin_moment_mu_B": 0, "atoms": [{"atom": "Se259", "bonds_angstrom": {"Si91": 2.35, "Si111": 2.384, "Si94": 2.425}, "bond_angles_degrees": [108.2, 112.9, 115.0], "iao_charge": -0.06}, {"atom": "H260", "bonds_angstrom": {"Si114": 1.475}, "iao_charge": -0.1}], "new_bonds_angstrom": {"Si91–Se259": 2.35, "Si94–Se259": 2.43, "Si111–Se259": 2.38, "Si114–H260": 1.48}, "largest_move_of_a_host_atom_angstrom": {"within 5 Å": 0.9, "beyond": 0.21}, "included_correction_for_periodic_images_eV": 0.04, "near_atoms_angstrom": {"Se259": [-0.62, 0.47, -0.75], "H260": [0.7, -0.52, 0.84], "Si114": [0.76, -1.9, 1.38], "Si94": [1.39, 1.04, -1.98], "Si111": [-1.13, 2.28, 0.71], "Si91": [-2.39, -0.2, -2.15], "O189": [-1.6, -0.69, 2.93], "Si121": [-1.37, -2.16, 2.3], "Si105": [3.17, 1.54, -0.51], "Si122": [0.74, 2.86, 2.02], "Si104": [0.97, -3.45, -0.37], "Si125": [2.55, -1.06, 2.62], "O183": [0.97, 1.81, 3.26], "Si115": [3.84, -0.28, 0.81], "Si109": [-3.97, -0.85, -0.56], "Si81": [-1.58, -2.08, -3.27], "Si101": [-1.7, 4.05, -0.71], "Si131": [2.09, 0.84, 3.96], "Si90": [-2.95, 1.67, -3.41]}}, {"charge": "0", "net_spin_moment_mu_B": 1, "atoms": [{"atom": "Se259", "bonds_angstrom": {"Si91": 2.323, "Si111": 2.354, "Si94": 2.587}, "bond_angles_degrees": [110.1, 114.0, 116.6], "iao_charge": -0.16}, {"atom": "H260", "bonds_angstrom": {"Si114": 1.473}, "iao_charge": -0.1}], "new_bonds_angstrom": {"Si91–Se259": 2.32, "Si94–Se259": 2.59, "Si111–Se259": 2.35, "Si114–H260": 1.47}, "largest_move_of_a_host_atom_angstrom": {"within 5 Å": 0.86, "beyond": 0.18}, "hirshfeld_spins": {"Si94": 0.21, "Se259": 0.08, "Si111": 0.05, "Si91": 0.04}, "hyperfine_couplings_MHz": [{"atom": "Se259", "isotope": "Se-77", "isotropic": 1001.7, "principal_values": [973.7, 985.1, 1046.3]}, {"atom": "Si94", "isotope": "Si-29", "isotropic": -157.7, "principal_values": [-213.6, -130.0, -129.5]}, {"atom": "Si111", "isotope": "Si-29", "isotropic": -15.0, "principal_values": [-27.0, -9.1, -9.0]}, {"atom": "Si91", "isotope": "Si-29", "isotropic": -4.0, "principal_values": [-14.4, 1.1, 1.4]}], "localised_orbitals": [{"eV": 1.11, "spin": "up", "filling": 1.0, "share_on_the_near_atoms": 0.49, "largest_shares": {"Si94": 0.2, "Se259": 0.09, "Si111": 0.05, "Si91": 0.04}}], "included_correction_for_periodic_images_eV": 0.0}, {"charge": "−1", "net_spin_moment_mu_B": 0, "atoms": [{"atom": "Se259", "bonds_angstrom": {"Si94": 2.319, "Si91": 2.338}, "bond_angles_degrees": [110.4], "iao_charge": -0.25}, {"atom": "H260", "bonds_angstrom": {"Si111": 1.468}, "iao_charge": -0.07}], "new_bonds_angstrom": {"Si91–Se259": 2.34, "Si94–Se259": 2.32, "Si111–H260": 1.47}, "largest_move_of_a_host_atom_angstrom": {"within 5 Å": 1.41, "beyond": 0.82}, "localised_orbitals": [{"eV": 0.87, "spin": "both", "filling": 1.0, "share_on_the_near_atoms": 0.54, "largest_shares": {"Si114": 0.35, "Si103": 0.06}}], "included_correction_for_periodic_images_eV": 0.06}], "hydrogen's_vibrations_in_r²SCAN": {"charge": "+1", "stretches_with_only_that_bond's_atoms_moving_per_cm": [{"bond": "Si114–H260", "length_angstrom": 1.477, "with_H": {"harmonic": 2226, "anharmonic_fundamental": 2150}, "with_D": {"harmonic": 1602, "anharmonic_fundamental": 1562}}], "harmonic_modes_of_its_H_with_all_other_atoms_held_per_cm": [512, 745, 2201], "their_zero_point_energy_eV": {"H": 0.214, "D": 0.152}}, "higher_forms_with_the_passivant": {"charge +1": {"r²SCAN": [{"eV_higher": 0.09, "net_spin_moment_mu_B": 0, "new_bonds_angstrom": {"Si91–Se259": 2.44, "Si94–Se259": 2.36, "Si111–H260": 1.47, "Si114–Se259": 2.42}}, {"eV_higher": 0.4, "net_spin_moment_mu_B": 0, "new_bonds_angstrom": {"Si91–Se259": 2.44, "Si94–H260": 1.47, "Si111–Se259": 2.37, "Si114–Se259": 2.44}}, {"eV_higher": 1.25, "net_spin_moment_mu_B": 0, "new_bonds_angstrom": {"Si91–Se259": 2.48, "Si94–Se259": 2.54, "Si111–Se259": 2.52, "Si114–Se259": 2.52, "Si122–H260": 1.67}}, {"eV_higher": 1.96, "net_spin_moment_mu_B": 0, "new_bonds_angstrom": {"Si91–Se259": 2.42, "Si94–Se259": 2.46, "Si111–Se259": 2.41, "O189–H260": 0.98}}]}, "charge 0": {"r²SCAN": [{"eV_higher": 0.92, "net_spin_moment_mu_B": 1, "new_bonds_angstrom": {"Si91–Se259": 2.45, "Si94–Se259": 2.71, "Si111–Se259": 2.49, "Si114–Se259": 2.52, "Si122–H260": 1.66}}]}, "charge −1": {"HSE06": [{"eV_higher": 0.09, "net_spin_moment_mu_B": 0, "new_bonds_angstrom": {"Si91–Se259": 2.48, "Si94–Se259": 2.37, "Si111–H260": 1.47, "Si114–Se259": 2.57}}], "r²SCAN": [{"eV_higher": 0.09, "net_spin_moment_mu_B": 0, "new_bonds_angstrom": {"Si91–Se259": 2.29, "Si111–Se259": 2.29, "Si114–H260": 1.48}}, {"eV_higher": 0.16, "net_spin_moment_mu_B": 0, "new_bonds_angstrom": {"Si91–Se259": 2.44, "Si94–H260": 1.48, "Si111–Se259": 2.35, "Si114–Se259": 2.71}}]}}, "run_times": ["r²SCAN relaxation in our DFT code, 24 runs (258 to 259 atoms): 63 to 439 s each on 16 vCPUs (AMD EPYC, Intel Xeon).", "search of the defect's forms with the learned potential PET-MAD, 6 runs (258 to 259 atoms): 155 to 497 s each on 16 vCPUs (AMD EPYC, Intel Xeon).", "r²SCAN single point with a search for lower states in our DFT code, 4 runs (258 to 259 atoms): 106 to 151 s each on 16 vCPUs (AMD EPYC).", "r²SCAN rough single points on the proposed forms in our DFT code, 13 runs (258 to 259 atoms): 17 to 182 s each on 16 vCPUs (AMD EPYC, AMD EPYC 9755, Intel Xeon, Intel Xeon 6975P-C).", "r²SCAN relaxation in our DFT code, 58 runs (258 to 259 atoms): 12 to 29 s each on one H100.", "relaxations with a learned potential, and not DFT, 18 runs (258 to 259 atoms): 4 to 16 s each on one shared H100.", "r²SCAN single point with a search for lower states in our DFT code, 7 runs (258 to 259 atoms): 12 to 20 s each on one H100.", "HSE06 relaxation in our DFT code, 9 runs (258 to 259 atoms): 18 to 51 s each on one H100.", "HSE06 single point with a search for lower states in our DFT code, 4 runs (258 to 259 atoms): 34 to 40 s each on one H200.", "HSE06 single point with a search for lower states in our DFT code, 6 runs (258 to 259 atoms): 37 to 44 s each on one H100.", "HISS single point with a search for lower states in our DFT code, 6 runs (258 to 259 atoms): 51 to 73 s each on one H100.", "HISS single point with a search for lower states in our DFT code (258 atoms): 60 s on one H200.", "TASK single point with a search for lower states in our DFT code, 6 runs (258 to 259 atoms): 12 to 17 s each on one H100.", "TASK single point with a search for lower states in our DFT code (258 atoms): 103 s on 16 vCPUs (AMD EPYC).", "r²SCAN displacements of hydrogen in our DFT code (259 atoms): 761 s on 16 vCPUs (AMD EPYC 9755).", "r²SCAN relaxation in our DFT code, 2 runs (259 atoms): 13 to 16 s each on one H200.", "HSE06 relaxation in our DFT code, 4 runs (259 atoms): 19 to 38 s each on one H200."]}